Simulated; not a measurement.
{"material": "Pd₃Pb", "family": "compounds of solder joints and wire bonds", "design": {"compound": "Pd3Pb", "pad": "Pd", "solder": "Pb"}, "formula": "Pd3Pb", "started_from": "a measured structure of the plain compound (Zeitschrift für Metallkunde 37, 137, 1946; Crystallography Open Database 1538795)", "space_group_of_that_start": "Pm-3m", "method": "r²SCAN, at 0 K, with the cell and atoms relaxed and without spin–orbit coupling", "check_against_measurements": {"summary": "For plain compounds the change of volume passed its check against diffraction, where differences between two missed by 1.6 percentage points (root mean square, 106 crystals), or 2.1 for those of Fe and Co (19). Differences in the heat missed calorimetry's by 11 kJ for each mole of atoms on 44 crystals, and by 9 on 8 of Fe and Co. Young's modulus was compared with measurements on 15, one of them calculated in another structure, while Fe₃Al, tried later, gave no value. The energy above rivals is unchecked.", "properties": {"change of volume": {"bar": "met", "least_change_taken_as_resolved": "2.2 percentage points"}, "heat of reaction": {"bar": "missed, with an error in a change of 11 kJ for each mole of atoms, against a bar of 8 and 27 for predicting no change", "least_change_taken_as_resolved": "11.1 kJ/mol of atoms"}, "Young's modulus": {"bar": "missed, with an error in a ratio of a factor of 1.33, against a bar of 1.22 and 1.58 for predicting no change", "least_change_taken_as_resolved": "34%"}}}, "warnings": "The compound is in the lowest of the ordered structures that were tried, which isn't always the one that is known, and it may form only when hot or under pressure. Most measured compounds of Cu, Ni, Fe and Co give out more heat than is calculated, so a positive heat needn't mean that one doesn't form. The rivals are the elements and a list of binary compounds, calculated in the same way, with no solid solutions or ternary compounds. Phonons aren't tested.", "volume_change_on_forming_from_the_solid_elements_percent": -11.14, "heat_of_formation_kJ_per_mole_of_atoms": -31.53, "energy_above_its_rivals_kJ_per_mole_of_atoms": -12.14, "rivals_lowest_mixture_by_shares_of_the_atoms": {"Pd": 0.333, "Pd5Pb3": 0.667}, "largest_move_of_an_atom_on_relaxing_angstrom": 0.0, "largest_strain_of_the_cells_shape_percent": 0.0, "passes_the_test_of_stability": true, "test_of_stability": "On relaxing, no atom moves by over 0.6 Å and the cell's shape strains by at most 12%. The crystal also lies at most 5 kJ for each mole of atoms above its rivals, or, if the compound without additives already lies above its own rivals, at most 5 kJ more than that.", "volume_cubic_angstrom_per_atom": 16.867, "density_g_per_cm3": 12.957, "structure_before_relaxing": {"cell_angstrom": [[4.014, 0.0, 0.0], [0.0, 4.014, 0.0], [0.0, 0.0, 4.014]], "symbols": ["Pd", "Pd", "Pd", "Pb"], "fractional_positions": [[0.0, 0.5, 0.5], [0.5, 0.0, 0.5], [0.5, 0.5, 0.0], [0.0, 0.0, 0.0]]}, "structure_after_relaxing": {"cell_angstrom": [[4.071, 0.0, 0.0], [0.0, 4.071, 0.0], [0.0, 0.0, 4.071]], "symbols": ["Pd", "Pd", "Pd", "Pb"], "fractional_positions": [[0.0, 0.5, 0.5], [0.5, 0.0, 0.5], [0.5, 0.5, 0.0], [0.0, 0.0, 0.0]]}, "hill_moduli_GPa": {"young": 130.5, "bulk": 145.2, "shear": 48.3}, "elastic_constants_in_the_relaxed_structures_axes_GPa": [[191.9, 121.9, 121.9, 0.0, 0.0, 0.0], [121.9, 191.9, 121.9, 0.0, 0.0, 0.0], [121.9, 121.9, 191.9, 0.0, 0.0, 0.0], [0.0, 0.0, 0.0, 60.0, 0.0, 0.0], [0.0, 0.0, 0.0, 0.0, 60.0, 0.0], [0.0, 0.0, 0.0, 0.0, 0.0, 60.0]], "elasticity": "Voigt order xx, yy, zz, yz, xz, xy, with engineering shears, from stresses under strains of about 1% with the atoms relaxed. The moduli are Hill's means for random grains.", "run_times": ["r²SCAN relaxation of the cell, 2 runs (4 atoms): 14 s each on 4 vCPUs (AMD EPYC).", "r²SCAN relaxation in a strained cell, 3 runs (4 atoms): 32 to 49 s each on 4 vCPUs (AMD EPYC).", "r²SCAN bands in the DFT code (4 atoms): 11 s on 16 vCPUs (Intel Xeon)."]}